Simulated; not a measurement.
{"material": "amorphous Sn₅₆Ga₂₂Zn₁₃In₉ oxide", "family": "amorphous oxide semiconductors", "design": {"base": "Sn", "second": "Zn", "second_percent": 13, "third": "In", "third_percent": 9, "fourth": "Ga", "fourth_percent": 22}, "nominal_atomic_percent": {"Ga": 8.1, "In": 3.31, "O": 63.17, "Sn": 20.63, "Zn": 4.79}, "method": "One cell of this glass, which learned potentials quenched from the melt and DFT then relaxed. One cell's values scatter about the glass's. Springs kept the hot anions from pairing. So fast a quench leaves more disorder than a real glass has, and the composition may really crystallise or unmix. VASP then calculated the cells in r²SCAN+rVV10 at one k-point, without spin. A cell counts as relaxed if no force is over 0.15 eV/Å. A learned potential proposes how the ions follow a strain or a field, and directions in which it slides are pinned. That can leave one cell's modulus a fifth too high. The moduli are Voigt's averages, an upper bound. Neighbours are counted within 1.32 times the cation's usual distance to its three nearest anions, and their means are over the cations. The mean bond length averages each kind of bond's median. The formation energy is from the elements' crystals and molecules, whose runs had their own cutoff and k-meshes, with no correction. The electrons' responses are plain r²SCAN's. The spectrum is of independent electrons on a finer mesh, with the empty bands raised by HSE06's shift. Tauc's line is fitted where α is 30,000 to 200,000 per cm, and no gap is given where it ends well below the cells' lowest transitions. The index is at 633 nm, from ε∞ in a finite field, with that spectrum's dispersion.", "check_against_measurements": {"summary": "Against measurements on dense films and bulk glasses of oxides and oxynitrides, this method's mean error, and its root-mean-square error in a change, were: density 1% low and 5% (45 cases); Young's modulus 18% low and 21% (29 cases); index 1% high and 3% (34 cases); dielectric constant κ 3% low and 37% (76 cases); Tauc gap 13% low and 23% (31 cases, and 1 with no value). Over amorphous materials of all sorts, they were 1% high and 2% for 50 bond lengths, and 1% high and 13% for 53 coordination numbers. No formation energy or thermal conductivity was compared.", "properties": {"density": {"bar": "met", "least_change_taken_as_resolved": "12%"}, "Young's modulus": {"bar": "missed, with an error in a change of 21% (23% among films), against a bar of 11% and 64% for predicting no change", "least_change_taken_as_resolved": "26%"}, "refractive index": {"bar": "missed, with an error in a change of 4.1% among films, against a bar of 3.5% and 19% for predicting no change", "least_change_taken_as_resolved": "7%"}, "dielectric constant κ": {"bar": "missed, with an error in a change of 37% (45% among films), against a bar of 15% and 90% for predicting no change", "least_change_taken_as_resolved": "57%"}, "mean bond length": {"bar": "missed, with an error in a change of 2.7% among films, against a bar of 2% and 22% for predicting no change", "least_change_taken_as_resolved": "4%"}, "mean coordination number": {"bar": "missed, with an error in a change of 13% (15% among films), against a bar of 10% and 69% for predicting no change", "least_change_taken_as_resolved": "17%"}}}, "atoms_in_the_cell": {"Ga": 9, "In": 3, "O": 65, "Sn": 21, "Zn": 5}, "density_g_per_cm3": 6.504, "youngs_modulus_gpa": 143.477, "mean_coordination": 5.684, "mean_bond_length_angstrom": 2.048, "formation_energy_ev_per_atom": -1.801, "bulk_modulus_gpa": 139.986, "shear_modulus_gpa": 53.972, "failures": [], "structure_from_the_learned_potential": {"cubic_cell_side_angstrom": 10.73, "positions_angstrom": {"Ga": [[0.514, 5.837, 0.444], [8.537, 7.626, 1.893], [2.754, 4.776, 2.373], [7.467, 6.184, 4.095], [4.007, 1.035, 0.645], [8.663, 3.428, 5.168], [5.733, 4.061, 1.422], [7.705, 5.73, 7.151], [6.752, 10.338, 0.737]], "In": [[8.917, 0.134, 3.178], [5.142, 7.338, 1.72], [6.876, 1.242, 6.318]], "O": [[6.742, 10.659, 2.548], [7.189, 6.124, 9.248], [5.221, 5.572, 0.491], [3.135, 5.813, 9.372], [1.329, 8.1, 4.229], [9.559, 1.726, 1.81], [0.605, 6.545, 2.18], [6.777, 8.558, 0.371], [8.348, 5.265, 5.475], [0.185, 0.807, 4.05], [8.79, 4.409, 8.037], [0.373, 5.884, 6.013], [8.631, 10.646, 7.153], [9.706, 3.978, 3.643], [3.182, 10.228, 4.768], [0.173, 0.523, 10.358], [2.289, 1.964, 4.743], [1.119, 7.774, 0.123], [9.942, 4.256, 0.816], [1.701, 4.416, 7.651], [6.866, 3.25, 5.78], [3.124, 6.786, 5.684], [2.596, 2.006, 7.843], [5.023, 0.84, 7.433], [5.312, 2.354, 0.743], [5.281, 0.154, 10.213], [1.322, 9.856, 1.996], [9.439, 9.566, 4.994], [4.282, 8.845, 6.661], [4.271, 3.804, 2.691], [0.662, 3.037, 9.556], [4.918, 8.371, 3.696], [1.62, 7.877, 7.849], [9.394, 9.351, 9.578], [10.399, 2.824, 5.913], [1.922, 4.501, 0.703], [7.343, 3.749, 0.036], [6.839, 9.144, 8.158], [10.633, 5.711, 9.427], [7.536, 1.884, 8.28], [9.144, 9.345, 1.763], [1.548, 2.26, 2.321], [1.231, 10.361, 6.737], [7.004, 6.752, 2.378], [5.635, 5.654, 4.38], [7.012, 7.513, 5.396], [3.568, 8.419, 0.802], [6.558, 10.134, 5.4], [8.536, 1.46, 4.86], [4.005, 3.73, 5.869], [8.766, 7.393, 7.551], [2.919, 9.922, 9.112], [5.779, 5.977, 7.186], [2.609, 1.757, 10.457], [3.89, 0.327, 2.327], [4.778, 3.676, 9.084], [8.971, 6.852, 0.252], [7.762, 0.889, 10.623], [4.684, 7.849, 9.185], [3.33, 6.494, 2.571], [1.644, 4.703, 3.938], [10.479, 1.319, 7.951], [9.134, 6.967, 3.565], [5.093, 1.537, 4.693], [6.887, 3.784, 2.874]], "Sn": [[5.204, 10.337, 3.886], [8.985, 0.53, 9.078], [2.601, 3.754, 9.312], [0.176, 6.338, 4.154], [5.033, 7.195, 5.555], [4.912, 9.743, 8.394], [2.089, 0.437, 3.313], [5.412, 3.666, 4.408], [6.293, 2.295, 9.74], [0.392, 2.401, 0.683], [3.644, 1.772, 6.187], [2.078, 8.007, 2.169], [1.538, 0.646, 8.783], [10.234, 0.541, 5.979], [0.636, 2.941, 4.088], [2.7, 7.868, 9.61], [2.278, 8.665, 6.033], [5.145, 5.779, 9.151], [7.938, 8.006, 9.501], [8.006, 8.94, 6.279], [8.782, 4.955, 9.987]], "Zn": [[10.65, 3.663, 7.72], [8.584, 3.363, 2.073], [10.628, 9.448, 0.495], [2.436, 5.042, 6.034], [0.113, 6.649, 7.749]]}}, "structure_relaxed_by_dft": {"cubic_cell_side_angstrom": 10.725, "positions_angstrom": {"Ga": [[0.497, 5.827, 0.418], [8.498, 7.629, 1.858], [2.764, 4.751, 2.379], [7.443, 6.171, 4.054], [4.013, 1.035, 0.649], [8.676, 3.43, 5.173], [5.763, 4.079, 1.406], [7.68, 5.753, 7.109], [6.777, 10.335, 0.752]], "In": [[8.922, 0.143, 3.178], [5.119, 7.344, 1.707], [6.892, 1.247, 6.316]], "O": [[6.73, 10.695, 2.559], [7.173, 6.139, 9.24], [5.192, 5.576, 0.475], [3.109, 5.823, 9.389], [1.258, 8.015, 4.237], [9.579, 1.746, 1.823], [0.607, 6.469, 2.184], [6.775, 8.548, 0.371], [8.362, 5.27, 5.441], [0.187, 0.806, 4.055], [8.759, 4.417, 8.001], [0.357, 5.859, 6.024], [8.626, 10.649, 7.154], [9.782, 4.033, 3.659], [3.149, 10.072, 4.653], [0.163, 0.53, 10.382], [2.293, 1.88, 4.819], [1.079, 7.761, 0.127], [9.931, 4.256, 0.789], [1.76, 4.362, 7.616], [6.863, 3.262, 5.786], [3.131, 6.804, 5.661], [2.665, 1.976, 7.917], [5.06, 0.864, 7.455], [5.309, 2.369, 0.723], [5.282, 0.145, 10.212], [1.281, 9.823, 2.019], [9.436, 9.568, 4.991], [4.265, 8.871, 6.657], [4.298, 3.783, 2.683], [0.658, 3.025, 9.535], [5.012, 8.351, 3.686], [1.615, 7.877, 7.844], [9.385, 9.358, 9.565], [10.403, 2.816, 5.932], [1.917, 4.461, 0.699], [7.334, 3.762, 0.02], [6.825, 9.137, 8.145], [10.627, 5.689, 9.371], [7.567, 1.913, 8.277], [9.086, 9.369, 1.739], [1.574, 2.26, 2.355], [1.248, 10.342, 6.706], [6.982, 6.69, 2.316], [5.621, 5.655, 4.384], [7.031, 7.477, 5.431], [3.518, 8.418, 0.831], [6.554, 10.127, 5.399], [8.536, 1.477, 4.848], [4.019, 3.765, 5.859], [8.774, 7.406, 7.543], [2.904, 9.922, 9.121], [5.75, 5.993, 7.184], [2.576, 1.761, 10.502], [3.888, 0.339, 2.336], [4.773, 3.69, 9.063], [8.993, 6.857, 0.224], [7.759, 0.905, 10.61], [4.663, 7.858, 9.194], [3.334, 6.479, 2.584], [1.692, 4.672, 3.977], [10.506, 1.279, 7.946], [9.103, 6.994, 3.541], [5.079, 1.527, 4.717], [6.922, 3.816, 2.883]], "Sn": [[5.191, 10.327, 3.887], [8.998, 0.545, 9.08], [2.602, 3.764, 9.318], [0.099, 6.234, 4.143], [5.036, 7.216, 5.55], [4.899, 9.747, 8.391], [2.081, 0.412, 3.309], [5.423, 3.663, 4.398], [6.285, 2.298, 9.713], [0.429, 2.417, 0.695], [3.677, 1.843, 6.243], [2.035, 7.97, 2.219], [1.538, 0.656, 8.818], [10.25, 0.522, 5.985], [0.682, 2.921, 4.134], [2.673, 7.876, 9.621], [2.252, 8.648, 6.006], [5.124, 5.797, 9.142], [7.928, 8.015, 9.482], [7.999, 8.949, 6.27], [8.766, 4.965, 9.953]], "Zn": [[10.658, 3.729, 7.713], [8.607, 3.381, 2.076], [10.611, 9.438, 0.498], [2.417, 5.078, 6.011], [0.063, 6.713, 7.723]]}}, "run_times": ["melt and quench on the learned potential PET-MAD-S 1.6 (with VASP's single points, to correct its pressure), 6 runs (98 to 103 atoms): 2,107 to 3,267 s each on 16 vCPUs (AMD EPYC, Intel Xeon).", "r²SCAN+rVV10 relaxation in VASP, 6 runs (98 to 103 atoms): 659 to 18,565 s each on 16 vCPUs (AMD EPYC, Intel Xeon).", "r²SCAN response to a field in VASP, 4 runs (98 to 103 atoms): 1,909 to 2,934 s each on 16 vCPUs (AMD EPYC).", "r²SCAN+rVV10 force constants in VASP, 4 runs (98 to 103 atoms): 1,794 to 2,507 s each on 16 vCPUs (AMD EPYC, Intel Xeon).", "r²SCAN+rVV10 elastic constants in VASP, 6 runs (98 to 103 atoms): 2,382 to 3,398 s each on 16 vCPUs (AMD EPYC, Intel Xeon).", "HSE06 levels in VASP, 4 runs (98 to 103 atoms): 227 to 353 s each on 16 vCPUs (AMD EPYC, Intel Xeon).", "r²SCAN optical spectrum in VASP, 4 runs (98 to 103 atoms): 1,462 to 2,922 s each on 16 vCPUs (AMD EPYC, Intel Xeon)."]}